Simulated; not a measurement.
{"formula": "Ru2HfGa", "space_group": "P4/mmm", "property": "electric field gradients and quadrupole couplings", "method": {"name": "r²SCAN", "program": "dft", "known_error": "In our tests on 74 crystals, 83 quadrupole couplings of various elements lay typically 10% from the measured ones, and within 25% four times in five, though small ones can be far off."}, "notes": ["The gradients are for atoms at rest. Vzz is the tensor's principal value of largest size. A coupling is the size of eQVzz/h, for the isotope's tabulated quadrupole moment Q (Stone, IAEA, INDC(NDS)-0833, 2021).", "Spin–orbit coupling is left out, which can move the gradients at and beside Hf. In our tests it moved some heavy elements' by next to nothing, and Bi's in Bi₂Se₃ by over half."], "caution": "Some of these results are doubtful; see the notes after them.", "structure": {"cell": {"a": 3.16, "c": 6.084}, "sites": [["Ru", "2g", 0, 0, 0.266], ["Hf", "1c", 0.5, 0.5, 0], ["Ga", "1d", 0.5, 0.5, 0.5]], "relaxed_in": "r²SCAN", "starting_structure": "a calculated one from the Open Quantum Materials Database"}, "values": {"sites": {"Ru": {"Vzz_1e21_V_per_m2": -4.35, "asymmetry": 0.0, "isotope": "101Ru", "quadrupole_coupling_size_MHz": 48.4, "highest_NQR_line_MHz": 14.5}, "Hf": {"Vzz_1e21_V_per_m2": 4.22, "asymmetry": 0.0, "isotope": "177Hf", "quadrupole_coupling_size_MHz": 344, "highest_NQR_line_MHz": 73.7}, "Ga": {"Vzz_1e21_V_per_m2": -3.25, "asymmetry": 0.0, "Vzz_axis": "along c", "isotope": "69Ga", "quadrupole_coupling_size_MHz": 13.4, "highest_NQR_line_MHz": 6.71}}}, "ground_state": {"method": "r²SCAN", "program": "dft", "energy_above_hull_meV_per_atom": 16, "magnetic_order": "none"}, "notes_on_the_results": {"notes": ["By Löwdin's projections, Ga's p orbital along the axis of Vzz holds 0.84 electrons, and the two across it 0.72 each on average. These counts move charge from anions to cations, so they compare only between sites with like neighbours, and to about 0.03 electron. In our tests an imbalance of under 0.2 electron followed the gradient poorly.", "At Ru and Hf, a coarser mesh of k-points may change the gradient by up to a quarter, or by 0.04 × 10²¹ V/m² where it is small."]}, "run_times": {"this_property": ["r²SCAN single point with electric field gradients (4 atoms, 16,250 k-points): 14 s on 16 vCPUs (AMD EPYC).", "r²SCAN single point with electric field gradients (4 atoms, 6,498 k-points): 40 s on 4 vCPUs (Intel Xeon).", "r²SCAN single point (4 atoms, 3,388 k-points): 24 s on 4 vCPUs (Intel Xeon).", "Together these used 8.0 vCPU-minutes."]}}